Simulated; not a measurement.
{"formula": "MgSc3Zr2N6", "space_group": "C2/m", "property": "optical response and colour of a metal", "method": {"name": "r²SCAN", "program": "dft", "known_error": "In our tests on 21 metals, its reflectance near 633 nm missed the measured one by 4 percentage points in the median, but by 19 to 28 in copper, TiN and AuAl₂, and in an earlier test by 38 in VN."}, "notes": ["The spectrum is that of independent particles, without local fields or spin–orbit coupling. The free electrons' damping isn't calculated, but taken as 0.1 eV. The transitions between bands are smeared by 0.1 eV, and their lifetimes, which would smooth peaks and dips, are left out.", "A reflectance is a flat surface's at normal incidence, and the colour is that of its mirror reflection in daylight. They and ε are means over polarisations. The film is free-standing and has that mean ε, and the sunlight is AM1.5G. The sphere is far smaller than the wavelength, and a value for a range is a mean over photon energy.", "The lowest plasmon is taken as the first energy at which ε₁ rises through zero with an ε₂ under 2, or under 5 if that zero is sharp. The strongest peak of energy loss can lie far higher."], "structure": {"cell": {"a": 13.883, "b": 3.198, "c": 6.384, "beta": 103.43}, "sites": [["Mg", "2a", 0, 0, 0], ["Sc", "2c", 0, 0, 0.5], ["Sc", "4i", 0.3371, 0, 0.1652], ["Zr", "4i", 0.3377, 0, 0.6738], ["N", "4i", 0.1666, 0, 0.5815], ["N", "4i", 0.1676, 0, 0.0852], ["N", "4i", 0.4983, 0, 0.7451]], "relaxed_in": "r²SCAN", "starting_structure": "a calculated one from the Alexandria database"}, "values": {"unscreened_plasma_energy_of_free_electrons_eV": 4.06, "least_unscreened_plasma_energy_over_polarisations_eV": 3.41, "polarisation_of_plasmon_and_onset": "in the direction in which the crystal conducts best", "lowest_plasmon_eV": 1.55, "interband_onset_eV": 2.46, "width_of_clear_window_above_plasmon_eV": 0.91, "reflectance_percent": {"450 nm": 27, "550 nm": 18, "633 nm": 12, "650 nm": 11}, "permittivity_at_633_nm": {"ε1": 4.3, "ε2": 0.42}, "interband_ε2": {"0.5 eV": 1.9, "0.75 eV": 2.5, "1 eV": 0.97, "1.25 eV": 0.23, "1.5 eV": 0.18, "2 eV": 0.22, "3 eV": 4.4, "5 eV": 5.7}, "colour_CIELAB": {"L*": 50, "a*": -5, "b*": -15, "C*": 16}, "sunlight_absorbed_by_an_opaque_piece_percent": 60, "daylight_through_a_10_nm_film_percent": 86, "width_of_hyperbolic_range_eV": 0.06, "absorption_of_a_small_sphere_in_water_um2_per_um3": {"400 to 700 nm": 4.0, "700 to 1350 nm": 24}, "mean_interband_ε2_from_800_to_2500_nm": 1.0}, "ground_state": {"method": "r²SCAN", "program": "dft", "energy_above_hull_meV_per_atom": 13, "magnetic_order": "none"}, "notes_on_the_results": {"notes": ["The free electrons' plasma energy is 4.06 eV (4.4 along b, 4.3 at 3° from c and 3.4 nearly perpendicular to the bc plane). The plasmon is given for light polarised in the direction in which the crystal conducts best. With the transitions between bands, the lowest plasmon lies at 1.55 eV, where that polarisation's ε₁ rises through zero and ε₂, with the free electrons' part, is 0.68.", "Up to 8 eV, the mean ε₂ of the transitions between bands has a local peak of 6.1 at 3.4 eV. For light polarised in the direction in which the crystal conducts best, the ε₂ of the transitions between bands first reaches 1 at 2.46 eV. It stays under 1 from the plasmon up to 2.46 eV, which is a clear window of 0.91 eV.", "At 633 nm, depending on the polarisation, the reflectance runs from 10 to 17%, a contrast of 7 points.", "Between 0.5 and 5 eV, a small sphere of it in water absorbs with its most prominent peak at 1.30 eV, where its cross-section for each volume is 99 μm² per μm³ and ε is −3.5 + 1.0i for the polarisation that absorbs most. The sphere's plasmon needs ε₁ near −3.5 and a small ε₂.", "From 1.42 eV to 1.48 eV the crystal is hyperbolic: ε₁ is negative for one polarisation and positive for another, and in both larger in size than ε₂. The loss matters least at 1.45 eV, where ε is −1.2 + 0.78i along b and 1.0 + 0.58i nearly perpendicular to the bc plane. Its lower end is set by the positive ε₁, and just beyond it ε is 0.48 + 0.62i nearly perpendicular to the bc plane. Its upper end is set by the negative ε₁, and just beyond it ε is −0.71 + 0.74i along b."]}, "run_times": {"this_property": ["r²SCAN single point with independent-particle optics (12 atoms, 450 k-points, 121 bands, k·p interpolation between the k-points): 43 s on 16 vCPUs (AMD EPYC)."]}}